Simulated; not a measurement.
{"formula": "LiLa2ScS5", "space_group": "Cmc2_1", "property": "orbital make-up of the electronic states", "method": {"name": "r²SCAN, with Löwdin's projections of the states", "program": "our DFT code", "known_error": "In our tests on 61 crystals, our DFT code and VASP agreed within 0.05 eV on a centre and 1 point on a share nine times in ten, but another choice of orbitals often changes a share by 10 to 60% of itself, and typically moves a centre by 0.1 eV, or by 0.3 for an early metal's d and 0.7 for a metal's p."}, "notes": ["Our DFT code projects the states on free atoms' orbitals, made orthogonal by Löwdin's method, and our own script averages over energy, so counts and shares are approximate.", "A shell's centre is the mean energy of the middle 80% of its filled states, over all its element's atoms, and its marks are the means around their 10% and 90% points. Its count includes its share of the bonds, so a formally empty shell has one too.", "The shares of the highest filled and the lowest empty state are means over any states that are degenerate with them. Those within 0.3 eV can differ, since a flatter band nearby can outweigh that state.", "The rest of the states lies in shells that aren't named, such as most elements' outer s, or in no orbital, as between the atoms. Most metals' empty p shells aren't projected on, so their neighbours' counts and shares take in part of that weight.", "The d shells of La and Sc are wide enough to take in part of the neighbours' states, so their weight in the filled states can be too high.", "The f shell of La is empty in the free atom, so its count is mixed in from other states, and its weight in the filled states depends much on the projection.", "r²SCAN puts the empty f levels of La too low, so their share of the lowest empty states can be too high.", "The remaining notes are on the crystal's structure and ground state.", "The gap in r²SCAN is typically 20 to 30% too narrow, by our tests."], "structure": {"cell": {"a": 3.986, "b": 16.471, "c": 11.794}, "sites": [["Li", "4a", 0, 0.0458, 0], ["La", "4a", 0, 0.3711, 0.1614], ["La", "4a", 0, 0.393, 0.7793], ["Sc", "4a", 0, 0.3006, 0.4551], ["S", "4a", 0, 0.0028, 0.6855], ["S", "4a", 0, 0.1427, 0.4644], ["S", "4a", 0, 0.1905, 0.1021], ["S", "4a", 0, 0.2157, 0.8067], ["S", "4a", 0, 0.4458, 0.4031]], "relaxed_in": "r²SCAN", "starting_structure": "a calculated one from the Alexandria database"}, "values": {"filled_shells": {"La 5d": {"electrons_per_atom": 1.7, "centre_eV": null, "lower_mark_eV": null, "upper_mark_eV": -1.2}, "La 4f": {"electrons_per_atom": 0.2, "centre_eV": -1.66, "lower_mark_eV": -4.7, "upper_mark_eV": -0.5}, "Sc 3d": {"electrons_per_atom": 1.6, "centre_eV": null, "lower_mark_eV": null, "upper_mark_eV": -1.0}, "S 3p": {"electrons_per_atom": 4.8, "centre_eV": -2.08, "lower_mark_eV": -3.5, "upper_mark_eV": -0.6}}, "shares_within_0.3_eV_of_the_valence_band_top_percent": {"S 3p": 89, "La 5d": 4, "Sc 3d": 2, "La 4f": 2, "the rest": 3}, "shares_within_0.3_eV_of_the_conduction_band_bottom_percent": {"La 5d": 40, "Sc 3d": 35, "S 3p": 11, "La 4f": 7, "the rest": 7}, "shares_of_the_highest_filled_state_percent": {"S 3p": 92, "La 5d": 2, "Sc 3d": 2, "La 4f": 1, "the rest": 2}, "shares_of_the_lowest_empty_state_percent": {"La 5d": 43, "Sc 3d": 31, "S 3p": 12, "La 4f": 6, "the rest": 7}}, "ground_state": {"method": "r²SCAN", "program": "our DFT code", "energy_above_hull_meV_per_atom": 43, "magnetic_order": "none"}, "notes_on_the_results": {"notes": ["Part of La 5d lies far down, among the s bands, which pull its lower mark down to −11.7 eV, and can pull its centre too, which comes out at −3.55 eV, so neither is given as a value.", "Part of Sc 3d lies far down, among the s bands, which pull its lower mark down to −8.8 eV, and can pull its centre too, which comes out at −2.62 eV, so neither is given as a value.", "Energies are from the valence-band top, and states are counted down to −12 eV, or −17 for La 5d, Sc 3d and S 3p. A shell may have gaps between its marks, so its centre is a mean and needn't be a level. Weight in a distant band can pull a mark far out, and the centre too."]}, "run_times": {"this_property": ["Our DFT code, r²SCAN single point with density of states (18 atoms, 147 k-points, 980-point k-mesh for the density of states): 48 s on 16 vCPUs (AMD EPYC)."]}}